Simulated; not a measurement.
{"formula": "RbKAs", "space_group": "Pmma", "property": "band gap", "method": {"name": "HSE06, without phonons or spin–orbit coupling", "program": "dft", "known_error": "We have no test on such magnets, and in our tests on 44 magnetic insulators of 3d metals HSE06 missed the measured gap by 0.7 eV on average."}, "notes": ["Coordinates of k are in the reciprocal axes of the conventional cell."], "caution": "The crystal's structure or ground state is in some doubt; see the notes after the results.", "values": {"band_gap_eV": 0.09, "gap_type": "direct", "valence_top_at": "Γ", "conduction_bottom_at": "Γ", "least_direct_gap_eV": 0.09, "sizes_of_the_largest_moments_within_atomic_spheres_μB": {"As": 0.16}}, "structure": {"cell": {"a": 14.473, "b": 5.343, "c": 8.935}, "sites": [["Rb", "2e", 0.25, 0, 0.1399], ["Rb", "4i", 0.0508, 0, 0.7957], ["K", "2f", 0.25, 0.5, 0.795], ["K", "4j", 0.1293, 0.5, 0.4225], ["As", "2e", 0.25, 0, 0.5472], ["As", "4j", 0.0759, 0.5, 0.0561]], "relaxed_in": "r²SCAN+rVV10", "starting_structure": "a calculated one from the Alexandria database"}, "ground_state": {"method": "r²SCAN+rVV10", "program": "dft", "energy_above_hull_meV_per_atom": 55, "band_gap_eV": 0.0, "magnetic_order": "ferromagnetic", "kind_of_order_is_decided_in_this_method": false}, "notes_on_the_results": {"notes": ["Both edges belong to the minority spin.", "The valence bands are as high at the zone-boundary point k = (0, 0, 0.5), to within 0.01 eV.", "The conduction bands are as low at the zone-boundary point k = (0, 0.5, 0), to within 0.01 eV.", "The remaining notes are on the crystal's structure and ground state.", "The magnetic order is undecided, since the lowest states are too close to rank with confidence. DFT often gives a metal weak moments that the real one lacks, so this one's may not be real."]}, "run_times": {"this_property": ["HSE06 single point with band energies, 3 runs (18 atoms, 20 k-points, spin-polarised): from 90 s (bands at 5 k-points) to 2.2 min (bands at 13 k-points) on 32 vCPUs (Intel Xeon), summing to 5.2 min."]}}